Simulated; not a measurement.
{"formula": "LiTl3F4", "space_group": "Pmn2_1", "property": "refractive index and optical absorption", "method": {"name": "r²SCAN by independent particles, moved to HSE06's gap, without excitons, local fields, phonons or spin–orbit coupling", "program": "dft", "known_error": "In our tests on 54 crystals with direct gaps over 1.2 eV, it missed the refractive index measured below the gap by 3% on average, while Abbe numbers were about a quarter too high, and absorption near the edge was often only half the measured."}, "notes": ["If p, d or f levels of Tl form a band edge, spin–orbit coupling mixes them, which can brighten a weak or forbidden transition, though not one that parity forbids, and can shrink the spread between polarisations.", "The onsets share the error of HSE06's gap. In our tests on ten halides of Tl or Pb, HSE06 without spin–orbit coupling missed the measured gap by 0.3 eV on average, either way.", "In our tests on five halides of Tl or Pb, HSE06's gap with the coupling was 0.4 to 1.0 eV narrower than the measured one.", "Coordinates of k are in the reciprocal axes of the conventional cell.", "The remaining notes are on the crystal's structure and ground state.", "Without spin–orbit coupling, the gap in r²SCAN of a halide of Tl or Pb is typically about 10% too narrow.", "With spin–orbit coupling a gap in r²SCAN is usually too narrow, so it needn't be nearer the real one than the gap without."], "caution": "Some of these results are doubtful; see the notes after them.", "structure": {"cell": {"a": 8.204, "b": 5.937, "c": 6.355}, "sites": [["Li", "2a", 0, 0.244, 0], ["Tl", "2a", 0, 0.7309, 0.4693], ["Tl", "4b", 0.233, 0.7639, 0.9771], ["F", "2a", 0, 0.5148, 0.1437], ["F", "2a", 0, 0.9818, 0.162], ["F", "4b", 0.1939, 0.2165, 0.8511]], "relaxed_in": "r²SCAN", "starting_structure": "a calculated one from the Alexandria database"}, "values": {"refractive_index_at_long_wavelengths": 1.94, "electronic_permittivity": 3.77, "refractive_index_at_589_nm": 2.02, "refractive_index_at_589_nm_by_polarisation": {"along a": 2.03, "along b": 2.01, "along c": 2.01}, "birefringence_at_long_wavelengths": 0.012, "birefringence_at_589_nm": 0.019, "abbe_number": 17, "onset_of_direct_absorption_at_1_per_μm_eV": 3.96, "onset_above_band_gap_eV": 0.34, "onset_of_direct_absorption_at_10_per_μm_eV": 4.32, "direct_absorption_at_589_nm_per_μm": 0, "efficiency_of_an_ideal_solar_cell_0.5_μm_thick_by_direct_absorption_percent": 0.1}, "ground_state": {"method": "r²SCAN", "program": "dft", "energy_above_hull_meV_per_atom": 46, "magnetic_order": "none"}, "notes_on_the_results": {"notes": ["Every transition is moved up by 0.48 eV, which makes the least direct gap 3.83 eV, as in HSE06. The band gap in HSE06 is 3.62 eV, and without phonons nothing is absorbed between the two.", "The transition across r²SCAN's least direct gap, at a point near k = (0, 0.28, 0), is weak: its Kane energy 2|p|²/m is 0.08 eV, as a mean over polarisations (0.00 along a, 0.03 along b and 0.20 along c). The first transition at that point whose mean Kane energy is 1 eV or more lies 0.65 eV higher.", "Some polarisation reaches 1 per μm at 3.87 eV, and at 4.21 eV all of them do, a spread of 0.34 eV. By axis, it is first reached at 4.16 eV along a, 4.21 eV along b and 3.87 eV along c.", "Up to 11 eV, the mean ε₂, smoothed by 0.1 eV, has peaks of 4.4 at 4.7 eV and 5.8 at 5.5 eV.", "Spin–orbit coupling, which is left out, narrows the least direct gap by 0.17 eV, and may move the onsets by as much."]}, "run_times": {"this_property": ["HSE06 single point with band energies (16 atoms, 24 k-points, bands at 5 k-points): 24 s on 16 vCPUs (Intel Xeon).", "r²SCAN single point with independent-particle optics (16 atoms, 72 k-points, 36-point k-mesh for the optics, 131 bands, k·p interpolation between the k-points): 1.8 min on 4 vCPUs (Intel Xeon).", "r²SCAN single point with independent-particle optics (16 atoms, 72 k-points, 1 k-point for the optics, 29 empty bands): 47 s on 4 vCPUs (Intel Xeon).", "Together these used 17 vCPU-minutes."]}}